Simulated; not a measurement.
{"formula": "Sr4ScIn5", "space_group": "P4/mmm", "property": "Bader charges", "method": {"name": "r²SCAN, with Bader's analysis of the density", "program": "our DFT code", "known_error": "In our tests on over 100 crystals, our DFT code's and VASP's mean charges of an element differed by 0.01 e in the median, and by about 0.3 e at most, in perchlorates, where our DFT code's match a calculation with all the electrons."}, "notes": ["Sites are numbered by element in the order of the structure's list, and are given only where an element's atoms differ by 0.05 e or more.", "A Bader charge is not an oxidation state: in a salt it's usually smaller, and in an alloy it also counts how the atoms share the space.", "Our own script averages the atoms' charges, and gives any maximum of the density on a bond between two like atoms of a non-metal or metalloid to those atoms.", "Electrons between the atoms, as in an electride, count as an atom's unless the density has a maximum there."], "structure": {"cell": {"a": 3.887, "c": 20.376}, "sites": [["Sr", "2g", 0, 0, 0.1848], ["Sr", "2g", 0, 0, 0.3952], ["Sc", "1a", 0, 0, 0], ["In", "1d", 0.5, 0.5, 0.5], ["In", "2h", 0.5, 0.5, 0.0759], ["In", "2h", 0.5, 0.5, 0.2912]], "relaxed_in": "r²SCAN", "starting_structure": "a calculated one from the Alexandria database"}, "values": {"mean_charges_e": {"Sr": 1.27, "Sc": 1.37, "In": -1.29}, "charges_of_unlike_sites_e": {"In1": -1.23, "In2": -1.3, "In3": -1.31}, "mean_basin_volumes_Å3": {"Sr": 21.5, "Sc": 14.7, "In": 41.4}}, "ground_state": {"method": "r²SCAN", "program": "our DFT code", "energy_above_hull_meV_per_atom": 46, "magnetic_order": "none"}, "run_times": {"this_property": ["Our DFT code, r²SCAN single point with Bader charges (10 atoms, 324 k-points): 30 s on 4 vCPUs (AMD EPYC)."]}}